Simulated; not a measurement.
{"formula": "PrEr3S6", "space_group": "P2_1/m", "property": "phonon spectrum", "method": {"name": "harmonic phonons by finite displacements in r²SCAN", "program": "Our DFT code for the forces and phonopy 4.13 for the interpolation, with our own scripts for the force constants and sums", "known_error": "In our tests of r²SCAN on insulators without moments, the highest optical frequency at Γ, without any longitudinal shift, was typically 1.3% from the measured one (91 crystals) and the entropy at 298 K 1.2% (62), with nine in ten within about 6 and 4%, but one soft polar mode was 30% too low."}, "notes": ["The force constants are from frozen waves at 8 distinct wavevectors, on a superlattice that is at least 7 Å across.", "The LO–TO splitting is from Born charges and ε∞ found by perturbation theory in our DFT code with r²SCAN.", "The optical frequencies at Γ are without the shift of the longitudinal modes.", "On a superlattice under 10 Å across the displacements may be off by 5% or more, since it has few of the long waves on which they rest.", "The sums over the modes are given whether or not the crystal survives to each temperature, and leave out anharmonicity and thermal expansion.", "The sums also lack the part of the 4f electrons that are held in the core.", "An instability between the calculated wavevectors could be missed, as could a weak one to a uniform strain.", "The Debye temperature is that of a Debye spectrum with the same mean frequency, and can lie far from the usual one, which rests on the sound waves.", "The dispersion's lines are in the reciprocal axes of the conventional cell, and run from Γ up to the wave that doubles the primitive cell. A point with * is interpolated, which is least sure for the lowest branches, and can make a real mode imaginary. At ζ = 0 the longitudinal modes have their shift for that direction. On a superlattice under 10 Å across, a low mode with * can be off by half or more, as one was in our test of HfVGe.", "Wavevectors q are in the reciprocal axes of the conventional cell.", "Our tests of these vibrations against measurement had no crystal with a partly filled 4f shell in the core.", "The remaining notes are on the crystal's structure and ground state.", "Pr and Er are calculated as trivalent, with their 4f electrons held in the core, so those moments and levels are left out. Their PAW files are pslibrary's, regenerated with an added f projector that was set by agreement with VASP.", "The gap in r²SCAN is typically 20 to 30% too narrow, by our tests."], "values": {"has_imaginary_modes": false, "highest_frequency_cm-1": 352, "optical_frequencies_at_gamma_cm-1": [44, 59, 62, 62, 65, 67, 70, 71, 72, 78, 82, 82, 98, 101, 113, 118, 127, 127, 128, 135, 151, 175, 179, 182, 188, 190, 198, 203, 204, 205, 209, 215, 217, 220, 222, 222, 227, 228, 230, 233, 237, 247, 248, 250, 252, 252, 256, 267, 280, 288, 294, 299, 305, 309, 335, 337, 347], "highest_longitudinal_frequency_at_gamma_cm-1": 352, "frequencies_at_zone_boundary_cm-1": {"q = (1/2, 0, 0)": [29, 34, 36, 40, 57, 58, 59, 61, 68, 71, 72, 73, 77, 79, 81, 92, 96, 99, 125, 125, 134, 135, 140, 146, 173, 174, 189, 191, 194, 196, 198, 200, 212, 215, 216, 218, 219, 222, 228, 230, 232, 233, 235, 239, 247, 250, 252, 256, 257, 269, 270, 289, 293, 298, 301, 303, 319, 337, 341, 346], "q = (0, 0, 1/2)": [35, 36, 37, 40, 48, 58, 66, 69, 70, 71, 74, 75, 75, 81, 82, 84, 88, 97, 116, 123, 138, 139, 141, 145, 176, 177, 188, 190, 194, 198, 202, 206, 211, 212, 215, 219, 221, 223, 224, 226, 228, 231, 240, 241, 247, 250, 250, 252, 267, 268, 277, 283, 293, 296, 298, 300, 323, 333, 347, 350], "q = (1/2, 0, 1/2)": [37, 40, 46, 46, 50, 59, 61, 62, 63, 69, 71, 74, 76, 83, 84, 85, 103, 104, 109, 112, 133, 140, 142, 152, 172, 181, 187, 188, 189, 196, 204, 206, 207, 209, 216, 218, 218, 222, 224, 226, 231, 233, 237, 246, 246, 251, 252, 257, 261, 272, 273, 286, 290, 294, 303, 306, 324, 332, 342, 347], "q = (1/2, 1/2, 1/2)": [68, 68, 73, 73, 74, 74, 78, 78, 84, 84, 92, 92, 98, 98, 101, 101, 119, 119, 134, 134, 138, 138, 161, 161, 172, 172, 193, 193, 206, 206, 210, 210, 214, 214, 218, 218, 226, 226, 234, 234, 241, 241, 249, 249, 253, 253, 266, 266, 266, 266, 275, 275, 286, 286, 304, 304, 308, 308, 319, 319], "q = (0, 1/2, 1/2)": [69, 69, 72, 72, 75, 75, 77, 77, 87, 87, 92, 92, 94, 94, 101, 101, 123, 123, 131, 131, 143, 143, 158, 158, 172, 172, 192, 192, 204, 204, 212, 212, 215, 215, 219, 219, 228, 228, 233, 233, 241, 241, 247, 247, 255, 255, 258, 258, 269, 269, 276, 276, 286, 286, 305, 305, 309, 309, 318, 318], "q = (0, 1/2, 0)": [69, 69, 75, 75, 75, 75, 78, 78, 85, 85, 91, 91, 94, 94, 100, 100, 118, 118, 134, 134, 148, 148, 154, 154, 172, 172, 192, 192, 206, 206, 209, 209, 218, 218, 222, 222, 226, 226, 233, 233, 238, 238, 245, 245, 254, 254, 260, 260, 268, 268, 281, 281, 287, 287, 302, 302, 310, 310, 318, 318], "q = (1/2, 1/2, 0)": [69, 69, 74, 74, 75, 75, 82, 82, 85, 85, 89, 89, 92, 92, 100, 100, 122, 122, 130, 130, 144, 144, 158, 158, 171, 171, 192, 192, 208, 208, 209, 209, 213, 213, 222, 222, 228, 228, 233, 233, 241, 241, 243, 243, 253, 253, 264, 264, 273, 273, 277, 277, 285, 285, 304, 304, 307, 307, 319, 319]}, "dispersion_cm-1": {"(ζ, 0, 0)": {"ζ = 0": [0, 0, 0, 44, 59, 62, 62, 65, 67, 70, 71, 72, 78, 82, 82, 98, 101, 113, 119, 127, 127, 128, 135, 151, 175, 179, 188, 190, 193, 198, 203, 204, 205, 215, 217, 220, 221, 222, 223, 228, 230, 233, 237, 247, 248, 248, 250, 251, 256, 267, 279, 286, 293, 294, 302, 305, 318, 337, 340, 347], "ζ = 1/4*": [17, 19, 37, 41, 53, 56, 59, 61, 67, 72, 73, 75, 79, 81, 82, 93, 98, 106, 122, 125, 132, 133, 135, 150, 173, 178, 189, 190, 194, 198, 199, 202, 209, 215, 217, 219, 219, 222, 228, 229, 230, 233, 235, 242, 247, 250, 252, 254, 256, 266, 276, 288, 292, 298, 301, 305, 318, 337, 340, 346], "ζ = 1/2": [29, 34, 36, 40, 57, 58, 59, 61, 68, 71, 72, 73, 77, 79, 81, 92, 96, 99, 125, 125, 134, 135, 140, 146, 173, 174, 189, 191, 194, 196, 198, 200, 212, 215, 216, 218, 219, 222, 228, 230, 232, 233, 235, 239, 247, 250, 252, 256, 257, 269, 270, 289, 293, 298, 301, 303, 319, 337, 341, 346]}, "(0, ζ, 0)": {"ζ = 0": [0, 0, 0, 44, 59, 62, 62, 65, 67, 70, 71, 72, 78, 82, 82, 98, 101, 113, 118, 127, 127, 128, 135, 151, 175, 179, 182, 190, 198, 203, 204, 204, 209, 215, 217, 220, 220, 222, 227, 228, 230, 233, 237, 247, 247, 248, 251, 252, 256, 267, 281, 288, 294, 299, 305, 309, 312, 335, 337, 347], "ζ = 1/4*": [46, 49, 65, 66, 70, 71, 79, 80, 84, 89, 92, 93, 97, 97, 102, 102, 112, 115, 123, 126, 129, 133, 133, 136, 170, 177, 185, 191, 197, 208, 209, 211, 215, 218, 221, 223, 224, 228, 228, 231, 232, 239, 241, 246, 249, 257, 257, 259, 268, 269, 271, 284, 285, 295, 297, 301, 308, 323, 324, 329], "ζ = 1/2": [69, 69, 75, 75, 75, 75, 78, 78, 85, 85, 91, 91, 94, 94, 100, 100, 118, 118, 134, 134, 148, 148, 154, 154, 172, 172, 192, 192, 206, 206, 209, 209, 218, 218, 222, 222, 226, 226, 233, 233, 238, 238, 245, 245, 254, 254, 260, 260, 268, 268, 281, 281, 287, 287, 302, 302, 310, 310, 318, 318]}, "(0, 0, ζ)": {"ζ = 0": [0, 0, 0, 44, 59, 62, 62, 65, 67, 70, 71, 72, 78, 82, 82, 98, 101, 113, 118, 127, 127, 128, 135, 151, 175, 180, 188, 190, 195, 198, 203, 205, 208, 215, 217, 217, 220, 221, 222, 228, 229, 230, 237, 247, 248, 250, 251, 251, 256, 267, 280, 287, 292, 294, 300, 305, 314, 337, 347, 352], "ζ = 1/4*": [19, 20, 38, 43, 53, 53, 60, 66, 67, 71, 72, 77, 78, 83, 83, 92, 98, 104, 115, 123, 130, 134, 143, 148, 175, 179, 189, 189, 194, 200, 201, 207, 208, 213, 217, 219, 220, 222, 224, 227, 228, 231, 238, 245, 247, 250, 250, 252, 261, 267, 278, 286, 292, 295, 299, 302, 319, 336, 347, 351], "ζ = 1/2": [35, 36, 37, 40, 48, 58, 66, 69, 70, 71, 74, 75, 75, 81, 82, 84, 88, 97, 116, 123, 138, 139, 141, 145, 176, 177, 188, 190, 194, 198, 202, 206, 211, 212, 215, 219, 221, 223, 224, 226, 228, 231, 240, 241, 247, 250, 250, 252, 267, 268, 277, 283, 293, 296, 298, 300, 323, 333, 347, 350]}}, "density_of_states": {"bin_width_cm-1": 20, "percent_of_modes": [0, 1, 3, 11, 9, 6, 7, 3, 3, 5, 10, 12, 9, 7, 5, 5, 3, 1]}, "mean_frequency_cm-1": 185, "mean_frequency_by_element_cm-1": {"Pr": 113, "Er": 106, "S": 237}, "debye_temperature_of_the_mean_frequency_K": 356, "widest_gap_cm-1": 8, "branch_groups": [{"branches": 24, "range_cm-1": [0, 161], "kinetic_energy_percent": {"Er": 68, "Pr": 23}}, {"branches": 36, "range_cm-1": [169, 352], "kinetic_energy_percent": {"S": 94}}], "zero_point_energy_meV_per_atom": 34.5, "vibrational_free_energy_meV_per_atom": {"50 K": 34, "100 K": 30, "200 K": 13, "298 K": -16, "600 K": -145, "1000 K": -375}, "vibrational_entropy_J_per_K_mol_atoms": {"50 K": 3.4, "100 K": 10.6, "200 K": 23.1, "298 K": 32.0, "600 K": 48.7, "1000 K": 61.3}, "isochoric_heat_capacity_J_per_K_mol_atoms": {"50 K": 6.5, "100 K": 14.4, "200 K": 21.1, "298 K": 23.1, "600 K": 24.5, "1000 K": 24.8}, "isochoric_specific_heat_at_298_K_J_per_g_K": 0.276, "mean_on_site_force_constant_N_per_m": {"Pr": 121, "Er": 138, "S": 112}, "rms_displacement_along_one_axis_at_298_K_Å": {"Pr": 0.08, "Er": 0.084, "S": 0.085}, "rms_displacement_along_one_axis_at_0_K_Å": {"Pr": 0.035, "Er": 0.034, "S": 0.05}, "rms_displacement_by_axis_at_298_K_Å": {"Pr": {"a": 0.082, "b": 0.074, "c": 0.083}, "Er": {"a": 0.088, "b": 0.081, "c": 0.083}, "S": {"a": 0.085, "b": 0.085, "c": 0.084}}}, "structure": {"cell": {"a": 11.01, "b": 3.964, "c": 11.282, "beta": 108.86}, "sites": [["Pr", "2e", 0.0501, 0.25, 0.1959], ["Er", "2e", 0.1616, 0.25, 0.5874], ["Er", "2e", 0.4428, 0.25, 0.3331], ["Er", "2e", 0.6795, 0.25, 0.0017], ["S", "2e", 0.1202, 0.25, 0.9637], ["S", "2e", 0.3938, 0.25, 0.5575], ["S", "2e", 0.4778, 0.25, 0.1115], ["S", "2e", 0.7321, 0.25, 0.7711], ["S", "2e", 0.8017, 0.25, 0.2514], ["S", "2e", 0.9181, 0.25, 0.5922]], "relaxed_in": "r²SCAN", "starting_structure": "a calculated one from the Materials Project"}, "ground_state": {"method": "r²SCAN", "program": "our DFT code", "energy_above_hull_meV_per_atom": 0, "magnetic_order_without_4f_moments": "none"}, "notes_on_the_results": {"notes": ["The zone's boundary is listed only where a wave doubles the cell. The softest mode there has 57% of its kinetic energy on Er, 21% on Pr and 21% on S, and moves the atoms mostly along b."]}, "run_times": {"this_property": ["Our DFT code, r²SCAN single point, 161 runs: from 13 s (20 atoms, 64 k-points) to 84 s (40 atoms, 32 k-points) on 16 vCPUs, summing to 1.9 h.", "Our DFT code, r²SCAN DFPT permittivity and Born charges with their ground state (20 atoms, 48 k-points, 336-point k-mesh for the field's response in a reduced basis): 8.2 min on 16 vCPUs (AMD EPYC).", "phonopy, phonon spectrum and thermal properties from given force constants (20 atoms): 5 s on 4 vCPUs (AMD EPYC).", "phonopy, phonon density of states from given force constants (20 atoms): 3 s on 4 vCPUs (AMD EPYC).", "phonopy, phonon dispersion from given force constants (20 atoms): 2 s on 4 vCPUs (AMD EPYC).", "Together these used 32 vCPU-hours."]}}